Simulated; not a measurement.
{"formula": "Cs3AuH4", "space_group": "Imm2", "property": "spin–orbit splittings at the band edges", "method": {"name": "r²SCAN with spin–orbit coupling", "program": "dft", "known_error": "In our tests on 11 semiconductors with no atom heavier than tellurium, r²SCAN's split-off energies were typically 5% under the measured ones (in Carrier and Wei, arXiv:cond-mat/0403409), while its gaps are usually too narrow, and its spin splittings have had only one test against measurement (Sakano et al., arXiv:1205.3005)."}, "notes": ["The bands, and so the gap, were made self-consistent with spin–orbit coupling, with no atom moved.", "Coordinates of k are in the reciprocal axes of the conventional cell.", "The remaining notes are on the crystal's structure and ground state.", "The gap in r²SCAN+rVV10 is typically 20 to 30% too narrow, by our tests."], "structure": {"cell": {"a": 6.348, "b": 9.018, "c": 6.625}, "sites": [["Cs", "2a", 0, 0, 0], ["Cs", "4d", 0, 0.2473, 0.4576], ["Au", "2b", 0, 0.5, 0.9752], ["H", "4c", 0.2829, 0, 0.6609], ["H", "4d", 0, 0.3211, 0.8991]], "relaxed_in": "r²SCAN+rVV10", "starting_structure": "a calculated one from the Alexandria database"}, "values": {"r²SCAN_gap_without_the_coupling_eV": 2.02, "r²SCAN_gap_with_the_coupling_eV": 2.0, "valence_top_at": "near k = (0, 0.74, 0)", "conduction_bottom_at": "near k = (0, 0.02, 0.06)", "valence_spin_splitting_meV": 6, "conduction_spin_splitting_meV": 8, "conduction_spin_splitting_coefficient_α_eV_Å": 0.29}, "ground_state": {"method": "r²SCAN+rVV10", "program": "dft", "energy_above_hull_meV_per_atom": 55, "magnetic_order": "none"}, "notes_on_the_results": {"notes": ["Without the coupling, neither edge is a threefold level that lies clear of the other bands, so no split-off energy is given.", "Spins at the valence edge: the band's two branches lie 5.5 meV apart. The edge lies 0.181 Å⁻¹ from the zone-boundary point k = (0, 1, 0), where time reversal makes them meet, and 15 meV higher than the band there. That is more than the splitting, so the edge has been moved by something else, and no linear coefficient describes it. Close to that point the band's branches part by 2αk, with α of 0.09 eV Å along [1 0 0] and next to nothing across it, which doesn't count as the edge's.", "Spins at the conduction edge: the band's two branches lie 8.1 meV apart. The edge lies 0.061 Å⁻¹ from Γ, where time reversal makes them meet, and 3.0 meV lower than the band there. Near Γ they part by 2αk, with a linear coefficient α of 0.29 eV Å along [0 1 0], 0.21 along [1 0 0], and next to nothing at right angles to both. The edge's offset is partly in a direction with less splitting, and parts the levels only as 0.015 Å⁻¹ would at the largest α. The spins turn the opposite way to k as k goes round the point, in Dresselhaus's pattern. Their component along any one axis makes up at most 64% of their squared length, with each direction of k weighted by its splitting squared. Rashba's pattern makes up 2% of the spins' squared length, with the same weights."]}, "run_times": {"this_property": ["r²SCAN single point, 2 runs (8 atoms): 8 s (48 k-points) and 12 s (192 k-points) on 4 vCPUs (Intel Xeon).", "r²SCAN single point with band energies, 4 runs (8 atoms, 48 k-points): from 9 s (bands at 15 k-points) to 16 s (bands at 76 k-points) on 4 vCPUs (Intel Xeon), summing to 49 s.", "r²SCAN+SOC single point with band energies (8 atoms, 48 k-points, with a search for the band edges over many further k-points): 13 s on 16 vCPUs (AMD EPYC).", "Together these used 8.1 vCPU-minutes."]}}